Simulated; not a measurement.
{"step": "RuO(dmbd)* → Ru(dmbd)* + O*", "abbreviations": {"dmbd": "2,3-dimethylbutadiene, C6H10"}, "face": "Ru(10-15)", "about": "Part of a network of reactions for the thermal atomic layer deposition of Ru on itself. The slab was cut from the crystal at rev-vdW-DF2's lattice (a = 2.711, c = 4.276 Å), and is 7.2 Å thick, with its lowest 50% of atoms held. It has narrow (0001) terraces, between steps of both close-packed sorts. In rev-vdW-DF2's tests of this slab with Cl, CO and an adatom, a finer k-mesh than the energies' moved an energy of adsorption by up to 0.01 eV (0.6%), a wider cell (where the site was the same) by 0.01 eV (0.6%), and more held layers by 0.13 eV (7.0%), where the percentages are of those energies' mean size.", "method": "Plane-wave PAW DFT in our DFT code. rev-vdW-DF2 made the structures and vibrations, from starts that learned potentials proposed, and r²SCAN+rVV10, optB88-vdW and RPBE are single points on those structures. optB88-vdW is close kin to rev-vdW-DF2, so their agreement shows little, and RPBE has no dispersion, so it binds large fragments too weakly. A star marks what is adsorbed. Each fragment is alone in its cell on a clean face, where a film that grows is crowded and rough. Energies are electronic, with no zero-point energy unless they say so. The slab is Ru80, with its lowest 40 atoms held, in a cell of 1.35 nm² by 25 Å, with a dipole correction. Its k-mesh is 2×2 shifted for structures and 3×3 for energies, which are extrapolated from a Gaussian smearing of 0.2 eV. Each energy had a search for lower electronic states. rev-vdW-DF2's also tested for a magnet, and the other methods have spin only where it found one. Wavenumbers are with the slab held still, so by the reduced mass the stretch of a bond to one of its atoms is too low, by up to about half where that atom is much the lighter. Reactants and products are each at their lowest found, and apart, from runs that aren't among those timed here. Atoms count as bonded within 1.22 times the sum of their covalent radii plus 0.1 Å, and hollows of different stacking aren't told apart.", "search": "The learned potential PET-MAD began 18 scans and 40 guesses with the bonds half made, and refined the lowest, which it also tried at 24 other places. Another learned potential climbed from 32 copies of the lowest tops. DFT tried 3 of the lowest paths, and a lower one may exist. Moves between sites and conformers are taken to be faster than the step. One calculator jumped between all these structures, which is the likely cause of any warning on its trajectory's energy.", "known_errors": ["Against 15 barriers of small molecules on Ru, Rh, Ir and NiAl, derived from measurements (three are those of functionals that match molecular beams, one of them RPBE), the mean absolute error was 0.41 eV (46% of the mean size) in rev-vdW-DF2, 0.50 (55%) in r²SCAN+rVV10, 0.35 (39%) in optB88-vdW and 0.16 (18%) in RPBE. On average rev-vdW-DF2 put the 7 from the gas 0.56 eV (77%) too low, the 5 splittings on the surface 0.29 eV (31%) too low and the 3 recombinations 0.28 eV (22%) too high. In rev-vdW-DF2, 29 differences between them of over 0.2 eV (0.87 on average) were 58% off, and 86% had the right sign. So rev-vdW-DF2 missed our pass mark (0.2 eV and 25%, with differences under 50% off and 85% right in sign). RPBE met it. Trends between faces are barely tested. No measured case had a halogen, a precursor or a large ligand, or was on Mo or a silicide.", "In all 26 whole reactions that were checked against tabulated enthalpies (of metal halides, carbonyls and RuO₄), all four methods put the way from the gaseous precursor to the film too far uphill, by a mean 1.6 to 1.9 eV a molecule (47% to 57% of the mean size). Their spread doesn't show this error, and how it's shared among the steps is unknown.", "A random 162 steps were searched again on PET-MAD alone, about three times as hard and from another seed. In rev-vdW-DF2 its top was over 0.1 eV lower (about 14% of a typical barrier) in 24, and that much higher in 11. Only 10 of the lower ones were converged saddles that lead to the products, and those were at most 0.5 eV lower.", "As a test of the program alone, VASP made r²SCAN+rVV10 single points on the same structures for 1099 steps of smaller fragments without spin. Its barriers differed from our DFT code's by a mean 0.004 eV (0.6% of their mean size), and by at most 0.03."], "outcome": "The top is a saddle that was converged on DFT's forces, with a negative curvature along its mode. DFT relaxations from its two sides gave the structures before and after it. Those could stop at 0.05 eV/Å, so either may be a shelf and no true minimum.", "top_above_the_reactants_eV": {"rev-vdW-DF2": 0.43, "r²SCAN+rVV10": 0.46, "optB88-vdW": 0.36, "RPBE": 0.35, "range": "0.11 eV, 28% of their mean size (0.10 eV without RPBE)"}, "reaction_energy_eV": {"rev-vdW-DF2": -0.42, "r²SCAN+rVV10": -0.49, "optB88-vdW": -0.47, "RPBE": -0.51, "range": "0.09 eV, 19% of their mean size (0.07 eV without RPBE)", "signs": "agree"}, "rates": {"about": "By transition-state theory, at kT/h over the highest in free energy of the top and the two sides, with no tunnelling, diffusion or count of equivalent paths. Where two fragments meet, a constant is per site, and is to be multiplied by both coverages. The adsorbate's atoms vibrate harmonically on a rigid slab, with imaginary modes and those under 50 cm⁻¹ raised to that, which understates the entropy of what is loosely bound.", "°C": [200, 300, 400], "forward": {"rev-vdW-DF2_zero_point_change_to_the_top_eV": 0.01, "rev-vdW-DF2_prefactor_over_the_top_at_300_°C_per_s": "9.6e+12", "log10_rate_constant_per_s": {"rev-vdW-DF2": [8.2, 9.1, 9.7], "r²SCAN+rVV10": [8.0, 8.9, 9.6], "optB88-vdW": [9.1, 9.8, 10.3], "RPBE": [9.1, 9.8, 10.3], "range": [1.1, 0.9, 0.7], "range_without_RPBE": [1.1, 0.9, 0.7]}}, "backward": {"rev-vdW-DF2_zero_point_change_to_the_top_eV": 0.0, "rev-vdW-DF2_prefactor_over_the_top_at_300_°C_per_s": "8.2e+12", "log10_rate_constant_per_s": {"rev-vdW-DF2": [3.8, 5.4, 6.6], "r²SCAN+rVV10": [2.8, 4.6, 5.8], "optB88-vdW": [4.1, 5.6, 6.7], "RPBE": [3.6, 5.3, 6.4], "range": [1.3, 1.0, 0.9], "range_without_RPBE": [1.3, 1.0, 0.9]}}}, "in_rev-vdW-DF2": {"apart": {"RuO(dmbd)*": "Ru to 5 Ru; C to 1 Ru (×3); C to 2 Ru; O to 2 Ru", "Ru(dmbd)*": "Ru to 5 Ru; C to 1 Ru; C to 2 Ru", "O*": "O to 2 Ru"}, "along_the_path": {"before": {"eV_against_the_top_on_the_structures_mesh": -0.09, "parting_Ru1–O18_Å": 2.04, "bonded": "Ru to 5 Ru; C to 1 Ru (×3); H to 1 Ru; O to 2 Ru"}, "top": {"eV_against_the_top_on_the_structures_mesh": 0.0, "parting_Ru1–O18_Å": 2.44, "bonded": "Ru to 5 Ru; C to 1 Ru (×3); O to 3 Ru"}, "after": {"eV_against_the_top_on_the_structures_mesh": -0.06, "parting_Ru1–O18_Å": 2.94, "bonded": "Ru to 5 Ru; C to 1 Ru (×3); O to 3 Ru"}}, "at_the_top": {"bonds_to_the_slab_Å": {"Ru1–Ru(s)": [2.54, 2.54, 2.6, 2.7, 2.72], "C2–Ru(s)": [2.32], "C10–Ru(s)": [2.38], "C11–Ru(s)": [2.19], "O18–Ru(s)": [2.01, 2.06, 2.31]}, "own_bonds_Å": {"Ru1–C2": 2.21, "Ru1–C5": 2.11, "C2–C5": 1.45, "C5–C6": 1.51, "C5–C10": 1.47, "C10–C11": 1.43, "C10–C14": 1.51}, "bader_charge_e": -0.89, "bader_charges_e": {"Ru1": 0.33, "C2": -0.24, "C5": -0.1, "C6": 0.03, "C10": -0.08, "C11": -0.15, "C14": 0.02, "O18": -0.9}, "work_function_eV": {"clean": 4.87, "with_it": 4.19}, "d_band_centre_of_the_bonded_atoms_when_clean_eV": -1.45, "largest_move_of_a_slab_atom_Å": 0.1, "wavenumbers_cm-1": "136i 54 79 105 128 144 158 182 184 221 250 293 310 331 350 388 425 459 466 481 569 683 703 711 865 888 946 964 967 991 1000 1022 1140 1204 1285 1326 1350 1360 1376 1394 1418 1433 1440 1442 2588 2825 2912 2928 2992 3006 3010 3027 3044 3080", "structure_Å": "Ru1 0.00 0.00 0.61; C2 1.17 1.24 2.01; H3 2.26 1.55 1.93; H4 0.56 2.07 2.41; C5 0.88 -0.08 2.53; C6 -0.17 -0.25 3.60; H7 -0.73 -1.19 3.49; H8 0.31 -0.26 4.60; H9 -0.89 0.58 3.58; C10 1.81 -1.19 2.23; C11 3.20 -0.97 1.96; H12 3.87 -1.81 2.14; H13 3.65 0.00 2.15; C14 1.36 -2.59 2.60; H15 2.05 -3.35 2.18; H16 0.35 -2.83 2.25; H17 1.40 -2.72 3.70; O18 -1.96 -1.44 0.80; Ru(s) 0.19 -1.33 -1.54; Ru(s) -0.14 1.50 -1.52; Ru(s) -2.17 -0.12 -0.70; Ru(s) 2.39 -1.05 -0.07; Ru(s) 2.05 1.65 -0.10; Ru(s) -1.85 -2.85 -0.70; Ru(s) -4.11 -1.71 0.01"}}, "run_times": ["a search for a fragment's poses with the learned potential PET-MAD (98 atoms): 1,349 s on 16 vCPUs (Intel Xeon).", "a search for a step's saddles with the learned potential PET-MAD (98 atoms): 665 s on 16 vCPUs (Intel Xeon).", "rev-vdW-DF2 search for a saddle and its ends in our DFT code, with the learned potential PET-MAD choosing the steps (98 atoms): 1,033 s on 16 vCPUs (Intel Xeon).", "rev-vdW-DF2 relaxation of a slab in our DFT code (80 atoms): 45 s on 16 vCPUs (AMD EPYC).", "rev-vdW-DF2 single point on a slab in our DFT code, with a search for lower electronic states, 3 runs (80 to 98 atoms): 31 to 544 s each on 16 vCPUs (AMD EPYC).", "r²SCAN+rVV10 single point on a slab in our DFT code, with a search for lower electronic states, 2 runs (80 to 98 atoms): 170 to 503 s each on 16 vCPUs (AMD EPYC).", "optB88-vdW single point on a slab in our DFT code, with a search for lower electronic states, 2 runs (80 to 98 atoms): 45 to 110 s each on 16 vCPUs (AMD EPYC, Intel Xeon).", "RPBE single point on a slab in our DFT code, with a search for lower electronic states, 2 runs (80 to 98 atoms): 39 to 193 s each on 16 vCPUs (AMD EPYC, Intel Xeon).", "searches for saddles and their ends with a learned potential, and not DFT (98 atoms): 28 s on one shared H100.", "rev-vdW-DF2 force constants of an adsorbate by finite differences in our DFT code, 3 runs (98 atoms): 903 to 1,041 s each on 16 vCPUs (AMD EPYC)."]}